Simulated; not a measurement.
{"formula": "La2NiCu3", "space_group": "Pmm2", "property": "optical response and colour of a metal", "method": {"name": "r²SCAN", "program": "dft", "known_error": "In our tests on 21 metals, its reflectance near 633 nm missed the measured one by 4 percentage points in the median, but by 19 to 28 in copper, TiN and AuAl₂, and in an earlier test by 38 in VN."}, "notes": ["The spectrum is that of independent particles, without local fields or spin–orbit coupling. The free electrons' damping isn't calculated, but taken as 0.1 eV. The transitions between bands are smeared by 0.1 eV, and their lifetimes, which would smooth peaks and dips, are left out.", "A reflectance is a flat surface's at normal incidence, and the colour is that of its mirror reflection in daylight. They and ε are means over polarisations. The film is free-standing and has that mean ε, and the sunlight is AM1.5G. The sphere is far smaller than the wavelength, and a value for a range is a mean over photon energy.", "r²SCAN puts the filled d bands of Cu too high, so any transitions from them begin too low, in a true metal by some tenths of an eV. r²SCAN misplaces the f levels of La, so the transitions from or to them are unreliable.", "The lowest plasmon is taken as the first energy at which ε₁ rises through zero with an ε₂ under 2, or under 5 if that zero is sharp. The strongest peak of energy loss can lie far higher. Over 8 eV ε₁ often grazes zero, so the plasmon can be many eV wide, and another zero could have counted. Its energy hasn't been tested against measurement."], "structure": {"cell": {"a": 3.9, "b": 4.259, "c": 7.308}, "sites": [["La", "1a", 0, 0, 0], ["La", "1b", 0, 0.5, 0.4813], ["Ni", "1c", 0.5, 0, 0.3195], ["Cu", "1c", 0.5, 0, 0.6529], ["Cu", "1d", 0.5, 0.5, 0.158], ["Cu", "1d", 0.5, 0.5, 0.8221]], "relaxed_in": "r²SCAN", "starting_structure": "a calculated one from the Materials Project"}, "values": {"unscreened_plasma_energy_of_free_electrons_eV": 4.57, "least_unscreened_plasma_energy_over_polarisations_eV": 3.99, "polarisation_of_plasmon_and_onset": "along b", "lowest_plasmon_eV": 11.56, "interband_onset_eV": null, "reflectance_percent": {"450 nm": 51, "550 nm": 55, "633 nm": 59, "650 nm": 60}, "permittivity_at_633_nm": {"ε1": -6.3, "ε2": 15}, "interband_ε2": {"0.5 eV": 46, "0.75 eV": 48, "1 eV": 42, "1.25 eV": 33, "1.5 eV": 22, "2 eV": 15, "3 eV": 11, "5 eV": 4.3}, "plasmonic_quality_−ε1/ε2_at_633_nm": 0.42, "colour_CIELAB": {"L*": 79, "a*": 1, "b*": 3, "C*": 3}, "sunlight_absorbed_by_an_opaque_piece_percent": 37, "daylight_through_a_10_nm_film_percent": 30, "width_of_hyperbolic_range_eV": 0.0, "absorption_of_a_small_sphere_in_water_um2_per_um3": {"400 to 700 nm": 19, "700 to 1350 nm": 5.0}, "mean_interband_ε2_from_800_to_2500_nm": 38}, "ground_state": {"method": "r²SCAN", "program": "dft", "energy_above_hull_meV_per_atom": 6, "magnetic_order": "none"}, "notes_on_the_results": {"notes": ["The free electrons' plasma energy is 4.57 eV (4.0 along a, 5.0 along b and 4.7 along c). The plasmon is given for light polarised along b, where the crystal conducts best. With the transitions between bands, the lowest plasmon lies at 11.56 eV, where that polarisation's ε₁ rises through zero and ε₂, with the free electrons' part, is 0.85.", "For light polarised along b, the ε₂ of the transitions between bands is already over 1 at 0.3 eV, the lowest energy that is looked at, so no onset is given. A clear window, in which it stays under 1 just above the plasmon, is looked for only where the plasmon lies under 5 eV.", "At 633 nm, depending on the polarisation, it reflects 54% along a, 61% along b and 61% along c, a contrast of 7 points.", "The absorption of a small sphere of it in water has no strong, clear peak between 0.5 and 5 eV, but rises to 118 μm² per μm³ by 5 eV. The sphere's plasmon needs ε₁ near −3.5 and a small ε₂.", "From 3.16 eV to 3.53 eV, ε₁ is negative for one polarisation and positive for another. But to count as hyperbolic it has to be larger in size than ε₂ in both, and no such range is 0.05 eV wide. Within that stretch it comes nearest at 3.32 eV, where ε is 0.42 + 11i along a, −5.0 + 8.4i along b and −4.8 + 8.5i along c."]}, "run_times": {"this_property": ["r²SCAN single point with independent-particle optics (6 atoms, 500 k-points, 117 bands, k·p interpolation between the k-points): 2.3 min on 4 vCPUs (AMD EPYC)."]}}